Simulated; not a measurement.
{"formula": "CrN", "space_group": "Fm-3m", "property": "lattice thermal conductivity", "of": {"temperature_K": 600}, "method": {"name": "the phonons' Boltzmann equation with three-phonon, four-phonon and isotope scattering but none by spins, and wave-like tunnelling between branches, on forces from r²SCAN", "program": "The DFT code, phono3py 4.13 and FourPhonon 1.3, with our own scripts for the force constants", "known_error": "Our test against measurement left out runs that failed such a check."}, "notes": ["Wavevectors q are in the reciprocal axes of the conventional cell.", "The remaining notes are on the crystal's structure and ground state.", "r²SCAN can choose the wrong magnetic order, or give one to a crystal that really has none."], "caution": "Some of these results are doubtful; see the notes after them.", "values": {"conductivity_W_per_m_K": null}, "structure": {"cell": {"a": 4.142}, "sites": [["Cr", "4a", 0, 0, 0], ["N", "4b", 0.5, 0.5, 0.5]], "relaxed_in": "r²SCAN", "starting_structure": "a measured one from the Crystallography Open Database"}, "ground_state": {"method": "r²SCAN", "program": "dft", "energy_above_hull_meV_per_atom": 0, "magnetic_order": "antiferromagnetic"}, "notes_on_the_results": {"notes": ["The conductivity isn't settled, since the fitted force constants miss the harmonic forces by 15.8%, where the limit is 15%. That is a failure of the fit, which in a magnet or a metal can come of the electrons changing their state as the atoms move.", "The fitted force constants miss the cubic forces by 25.5%, where the limit is 25%. That is a failure of the fit, which in a magnet or a metal can come of the electrons changing their state as the atoms move. The solution itself came to 42.6 W/(m K), as a mean over directions. That and the figures below may be far off, and count as no values. The force constants were fitted to the forces in 52 randomly displaced supercells, with Born charges found by perturbation theory with PBEsol+U, on the crystal as relaxed in that.", "The forces are those of its antiferromagnetic order at 0 K. Its spins then have less symmetry than the crystal, so the fit averages the force constants over their domains, and misses the harmonic forces by 15.8%. Heat that the spins carry is left out, and so is their scattering of phonons. In our test at 300 K, MnF₂, MnO and MnTe, and NiO and Fe₂O₃ with a U, came out at 0.7 to 1.4 times their measured conductivities, but Cr₂O₃ at 3.4 times.", "The heat capacity is 4.27 MJ/(m³ K). In displacements as large as classical thermal motion's, the cubic forces are 19% of the harmonic ones. The strongest bonds set that figure, which says little of a loosely held atom. Over all the modes, most of which carry little heat, the phonons' widths are on average 1.6% of their frequencies. Four-phonon collisions make 12% of the scattering of those that carry the heat.", "Half of the heat is carried by phonons below 141 cm⁻¹, and nine tenths below 465, in a spectrum that reaches 686. Half is carried by free paths of over 58 nm, in modes that hold 0.91% of the heat capacity. Half is carried by phonons that are faster than 5.0 km/s, and half by those that live longer than 11 ps. These medians follow whichever modes still carry the heat, so more scattering can raise them.", "By frequency, in steps of 100 cm⁻¹ from zero, the shares of the heat are 40, 26, 18, 5, 5 and 6%, with 1% above 600. By branch, counted from the lowest at each wavevector, they are 36, 23, 30, 5, 4 and 3%.", "These are the 8 modes with the largest shares of the heat on this mesh of 9,261 wavevectors, each with its number of equivalent wavevectors, its frequency, speed and lifetime, and their joint share: branch 3 at q = (1/21, 1/21, 1/21), ×8, 63 cm⁻¹, 9.3 km/s, 190 ps, 14.4%; branch 2 at q = (2/21, 0, 0), ×6, 40 cm⁻¹, 5.2 km/s, 350 ps, 5.6%; branch 1 at q = (2/21, 0, 0), ×6, 40 cm⁻¹, 5.2 km/s, 350 ps, 5.6%; branch 1 at q = (2/21, 2/21, 0), ×12, 57 cm⁻¹, 5.2 km/s, 200 ps, 5.6%; branch 1 at q = (4/21, 2/21, 0), ×24, 89 cm⁻¹, 5.0 km/s, 52 ps, 2.2%; branch 1 at q = (2/7, 4/21, 0), ×24, 140 cm⁻¹, 4.5 km/s, 39 ps, 1.2%; branch 1 at q = (1/7, 1/21, 1/21), ×24, 69 cm⁻¹, 5.4 km/s, 23 ps, 1.2%; branch 3 at q = (1/7, 1/7, 1/21), ×24, 155 cm⁻¹, 8.2 km/s, 11 ps, 1.2%. The modes nearest Γ also stand for the longer waves that the mesh misses, so their shares, and those of the lowest frequencies, depend on the mesh.", "It would be 15% higher without four-phonon scattering, 1% higher with one isotope of each element, and 5% lower by relaxation times, which treat every collision as resisting the flow. Tunnelling between modes gives 1% of it, or 0.32 W/(m K), which is left out of the shares of the heat above. Tunnelling isn't calculated again for any figure in grains, with one isotope or without four-phonon scattering. Our own correction for the longest sound waves, which phono3py's mesh samples poorly, gives 12% of the conductivity. In grains of 100 nm, whose walls scatter every phonon, it is 22.6 W/(m K), or 53% as much.", "A separate calculation of its harmonic spectrum, by frozen waves, found no imaginary mode at its own wavevectors.", "The remaining notes are on the crystal's structure and ground state.", "In its magnetic order, a distortion strains the crystal by up to 1.7% and shifts atoms by up to 0.08 Å, which is averaged out in the structure that is given.", "Calculated moments can open a gap as narrow as this crystal's in one that is really a metal, as r²SCAN's do in TaSe₂, though a real gap may also be wider."]}, "run_times": {"this_property": ["Drawing of randomly displaced supercells: 1 s on 4 vCPUs (AMD EPYC).", "r²SCAN single point, 56 runs (spin-polarised): from 14 s (24 atoms, 36 k-points) to 1.8 min (40 atoms, 48 k-points) on 16 vCPUs, summing to 35 min.", "PBEsol+U single point, 14 runs (8 atoms, spin-polarised): from 2 s (80 k-points, light settings) to 17 s (640 k-points) on 4 vCPUs (Intel Xeon), summing to 1.7 min.", "PBEsol+U search for the lowest filling of the orbitals, 2 runs (8 atoms, 32 k-points, spin-polarised, light settings): 2 s each on 4 vCPUs (Intel Xeon).", "PBEsol+U relaxation (8 atoms, 240 k-points, spin-polarised, 7 steps): 54 s on 4 vCPUs (Intel Xeon).", "PBEsol+U single point with band energies (8 atoms, 540 k-points, bands at 301 k-points, spin-polarised): 7 s on 16 vCPUs (Intel Xeon).", "PBEsol+U single point with band energies, 3 runs (8 atoms, 540 k-points, spin-polarised): from 12 s (bands at 28 k-points) to 12 s (bands at 10 k-points) on 4 vCPUs (Intel Xeon), summing to 36 s.", "PBEsol+U DFPT permittivity and Born charges with their ground state (8 atoms, 540 k-points, 6,048-point k-mesh for the field's response in a reduced basis, spin-polarised): 14 min on 32 vCPUs (Intel Xeon).", "phono3py and FourPhonon, phonon Boltzmann transport with three-phonon scattering and randomly sampled four-phonon processes, after a fit of force constants to given forces (2 atoms, 9,261 three-phonon q-points): 57 s on 16 vCPUs (AMD EPYC).", "Together these used 17 vCPU-hours."]}}